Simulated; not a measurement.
{"step": "H2* + Cl* → HCl* + H*", "face": "tetragonal WSi₂(112)", "about": "Part of a network of reactions for the thermal atomic layer deposition of WSi2 on itself. The slab was cut from the crystal at rev-vdW-DF2's lattice (a = 3.226, c = 7.858 Å), and is 8.4 Å thick, with its lowest 57% of atoms held and Si outermost. In rev-vdW-DF2 it had the lowest surface energy of 19 endings of 9 low-index faces that aren't polar, each in its smallest cell, at chemical potentials midway between those of the film's equilibria with its two neighbouring solids. In rev-vdW-DF2's tests of this slab with Cl, CO and an adatom, a finer k-mesh than the energies' moved an energy of adsorption by up to 0.005 eV (0.3%), a wider cell (where the site was the same) by 0.04 eV (2.4%), and more held layers by 0.09 eV (5.5%), where the percentages are of those energies' mean size. Its outer atoms shift off their symmetric places, in patterns that lie within 0.02 eV a cell of one another. The film is taken to be this form of the crystal, though it may grow in another, or be amorphous.", "method": "Plane-wave PAW DFT in our DFT code. rev-vdW-DF2 made the structures and vibrations, from starts that learned potentials proposed, and r²SCAN+rVV10, optB88-vdW and RPBE are single points on those structures. optB88-vdW is close kin to rev-vdW-DF2, so their agreement shows little, and RPBE has no dispersion, so it binds large fragments too weakly. A star marks what is adsorbed. Each fragment is alone in its cell on a clean face, where a film that grows is crowded and rough. Energies are electronic, with no zero-point energy unless they say so. The slab is W24Si60, with its lowest 48 atoms held, in a cell of 1.24 nm² by 25 Å, with a dipole correction. Its k-mesh is 2×2 shifted for structures and 3×3 for energies, which are extrapolated from a Gaussian smearing of 0.2 eV. Each energy had a search for lower electronic states. rev-vdW-DF2's also tested for a magnet, and the other methods have spin only where it found one. Wavenumbers are with the slab held still, so by the reduced mass the stretch of a bond to one of its atoms is too low, by up to about half where that atom is much the lighter. Reactants and products are each at their lowest found, and apart, from runs that aren't among those timed here. For a metal complex that any cycle doses, a whole silane, H2, O2, O3 and N2O, that is only among the forms in which it lands from the gas. Atoms count as bonded within 1.22 times the sum of their covalent radii plus 0.1 Å, and hollows of different stacking aren't told apart.", "search": "The learned potential PET-MAD began 18 scans and 40 guesses with the bonds half made, and refined the lowest, which it also tried at 24 other places. Another learned potential climbed from 32 copies of the lowest tops. DFT tried 4 of the lowest paths, and a lower one may exist. Moves between sites and conformers are taken to be faster than the step. One calculator jumped between all these structures, which is the likely cause of any warning on its trajectory's energy.", "known_errors": ["Against 15 barriers of small molecules on Ru, Rh, Ir and NiAl, derived from measurements (three are those of functionals that match molecular beams, one of them RPBE), the mean absolute error was 0.41 eV (46% of the mean size) in rev-vdW-DF2, 0.50 (55%) in r²SCAN+rVV10, 0.35 (39%) in optB88-vdW and 0.16 (18%) in RPBE. On average rev-vdW-DF2 put the 7 from the gas 0.56 eV (77%) too low, the 5 splittings on the surface 0.29 eV (31%) too low and the 3 recombinations 0.28 eV (22%) too high. In rev-vdW-DF2, 29 differences between them of over 0.2 eV (0.87 on average) were 58% off, and 86% had the right sign. So rev-vdW-DF2 missed our pass mark (0.2 eV and 25%, with differences under 50% off and 85% right in sign). RPBE met it. Trends between faces are barely tested. No measured case had a halogen, a precursor or a large ligand, or was on Mo or a silicide.", "A random 162 steps were searched again on PET-MAD alone, about three times as hard and from another seed. In rev-vdW-DF2 its top was over 0.1 eV lower (about 14% of a typical barrier) in 24, and that much higher in 11. Only 10 of the lower ones were converged saddles that lead to the products, and those were at most 0.5 eV lower.", "As a test of the program alone, VASP made r²SCAN+rVV10 single points on the same structures for 1099 steps of smaller fragments without spin. Its barriers differed from our DFT code's by a mean 0.004 eV (0.6% of their mean size), and by at most 0.03."], "outcome": "The top is a saddle that was converged on DFT's forces, with a negative curvature along its mode. DFT relaxations from its two sides gave the structures before and after it. Those could stop at 0.05 eV/Å, so either may be a shelf and no true minimum.", "top_above_the_reactants_eV": {"rev-vdW-DF2": 1.19, "r²SCAN+rVV10": 1.19, "optB88-vdW": 1.27, "RPBE": 1.32, "range": "0.13 eV, 10% of their mean size (0.08 eV without RPBE)"}, "reaction_energy_eV": {"rev-vdW-DF2": 0.76, "r²SCAN+rVV10": 0.74, "optB88-vdW": 0.79, "RPBE": 0.77, "range": "0.05 eV, 7% of their mean size (0.05 eV without RPBE)", "signs": "agree"}, "rates": {"about": "By transition-state theory, at kT/h over the highest in free energy of the top and the two sides, with no tunnelling, diffusion or count of equivalent paths. Where two fragments meet, a constant is per site, and is to be multiplied by both coverages. The adsorbate's atoms vibrate harmonically on a rigid slab, with imaginary modes and those under 50 cm⁻¹ raised to that, which understates the entropy of what is loosely bound.", "°C": [200, 300, 400], "forward": {"rev-vdW-DF2_zero_point_change_to_the_top_eV": 0.0, "rev-vdW-DF2_prefactor_over_the_top_at_300_°C_per_s": "8.9e+09", "log10_rate_constant_per_s": {"rev-vdW-DF2": [-2.6, -0.6, 0.9], "r²SCAN+rVV10": [-2.5, -0.5, 0.9], "optB88-vdW": [-3.4, -1.2, 0.3], "RPBE": [-4.0, -1.7, -0.1], "range": [1.5, 1.2, 1.0], "range_without_RPBE": [0.9, 0.7, 0.6]}}, "backward": {"rev-vdW-DF2_zero_point_change_to_the_top_eV": -0.07, "rev-vdW-DF2_prefactor_over_the_top_at_300_°C_per_s": "4.6e+11", "log10_rate_constant_per_s": {"rev-vdW-DF2": [7.9, 8.5, 8.9], "r²SCAN+rVV10": [7.7, 8.4, 8.8], "optB88-vdW": [7.4, 8.1, 8.6], "RPBE": [6.5, 7.4, 8.0], "range": [1.4, 1.1, 0.9], "range_without_RPBE": [0.5, 0.4, 0.3]}}}, "in_rev-vdW-DF2": {"apart": {"H2*": "no bond to the slab", "Cl*": "Cl to 1 Si", "HCl*": "no bond to the slab", "H*": "H to 1 Si"}, "along_the_path": {"before": {"eV_against_the_top_on_the_structures_mesh": -1.2, "parting_H1–H2_Å": 0.75, "forming_H2–Cl3_Å": 3.27, "bonded": "Cl to 1 Si"}, "top": {"eV_against_the_top_on_the_structures_mesh": 0.0, "parting_H1–H2_Å": 1.01, "forming_H2–Cl3_Å": 1.6, "bonded": "H to 1 Si; Cl to 1 Si"}, "after": {"eV_against_the_top_on_the_structures_mesh": -0.4, "parting_H1–H2_Å": 1.84, "forming_H2–Cl3_Å": 1.3, "bonded": "H to 1 Si"}}, "at_the_top": {"bonds_to_the_slab_Å": {"H1–Si(s)": [1.69], "Cl3–Si(s)": [2.57]}, "own_bonds_Å": {"H2–Cl3": 1.6}, "bader_charge_e": -0.62, "bader_charges_e": {"H1": -0.43, "H2": 0.28, "Cl3": -0.47}, "work_function_eV": {"clean": 4.63, "with_it": 4.68}, "largest_move_of_a_slab_atom_Å": 0.28, "wavenumbers_cm-1": "608i 57 121 218 484 814 907 1197 1446", "structure_Å": "H1 0.00 0.00 1.62; H2 -0.62 0.74 1.91; Cl3 -1.60 1.93 2.31; Si(s) 0.44 -0.33 0.02; Si(s) -2.50 2.68 0.02"}}, "run_times": ["a search for a fragment's poses with the learned potential PET-MAD (86 atoms): 230 s on 16 vCPUs (AMD EPYC).", "a search for a step's saddles with the learned potential PET-MAD (87 atoms): 2,250 s on 16 vCPUs (AMD EPYC).", "rev-vdW-DF2 search for a saddle and its ends in our DFT code, with the learned potential PET-MAD choosing the steps, 2 runs (87 atoms): 549 to 967 s each on 16 vCPUs (AMD EPYC).", "rev-vdW-DF2 relaxation of a slab in our DFT code (84 atoms): 26 s on 16 vCPUs (AMD EPYC).", "rev-vdW-DF2 single point on a slab in our DFT code, with a search for lower electronic states, 3 runs (84 to 87 atoms): 16 to 258 s each on 16 vCPUs (AMD EPYC).", "r²SCAN+rVV10 single point on a slab in our DFT code, with a search for lower electronic states, 2 runs (84 to 87 atoms): 82 to 115 s each on 16 vCPUs (AMD EPYC).", "optB88-vdW single point on a slab in our DFT code, with a search for lower electronic states, 2 runs (84 to 87 atoms): 29 to 55 s each on 16 vCPUs (AMD EPYC).", "RPBE single point on a slab in our DFT code, with a search for lower electronic states, 2 runs (84 to 87 atoms): 19 to 41 s each on 16 vCPUs (AMD EPYC).", "searches for saddles and their ends with a learned potential, and not DFT (87 atoms): 19 s on one shared H100.", "rev-vdW-DF2 force constants of an adsorbate by finite differences in our DFT code (87 atoms): 224 s on 16 vCPUs (AMD EPYC)."]}